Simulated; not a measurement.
{"fragment": "NH3", "formula": "H3N", "covered_by": "Cl*, 8 in the cell, or 7.2 a nm²", "face": "Mo(321)", "about": "Part of a network of reactions for the thermal atomic layer deposition of Mo on itself. The slab was cut from the crystal at rev-vdW-DF2's lattice (a = 3.149 Å), and is 8.2 Å thick, with its lowest 45% of atoms held. It has narrow (110) terraces, between close-packed steps. In rev-vdW-DF2's tests of this slab with Cl, CO and an adatom, a finer k-mesh than the energies' moved an energy of adsorption by up to 0.02 eV (0.9%), a wider cell (where the site was the same) by 0.010 eV (0.5%), and more held layers by 0.007 eV (0.4%), where the percentages are of those energies' mean size.", "method": "Plane-wave PAW DFT in our DFT code. rev-vdW-DF2 made the structures and vibrations, from starts that learned potentials proposed, and r²SCAN+rVV10, optB88-vdW and RPBE are single points on those structures. optB88-vdW is close kin to rev-vdW-DF2, so their agreement shows little. RPBE has no dispersion, so it binds large fragments too weakly, to the slab and to each other. A star marks what is adsorbed. Energies are electronic, with no zero-point energy unless they say so. PET-MAD ran with D3 dispersion. The slab is Mo66, with its lowest 30 atoms held, in a cell of 1.11 nm² by 25 Å, with a dipole correction. Its k-mesh is 2×2 shifted for structures and 3×3 for energies, which are extrapolated from a Gaussian smearing of 0.2 eV. Each energy had a search for lower electronic states. rev-vdW-DF2's also tested for a magnet, and the other methods have spin only where it found one. In a bond or a structure the slab's atoms are marked (s) and the layer's (l), and z is from the slab's highest atom under the layer alone. Atoms count as bonded within 1.22 times the sum of their covalent radii plus 0.1 Å, and hollows of different stacking aren't told apart. Wavenumbers are with the slab held still, so by the reduced mass the stretch of a bond to one of its atoms is too low, by up to about half where that atom is much the lighter. The layer is held still too, so the stretch of a heavy atom's bond to one of its light atoms can be several times too low. The layer's copies are spectators, and whatever the equation names is added to them. Every structure has that same count, which stay whole on the slab but are arranged anew, and its energy is taken against the layer alone, as its own search arranged it, which needn't be the lowest way. What is added can squeeze the spectators into the rest of a small cell, which can cost more than on a wide face at this coverage. Only a metal atom that is added, bare or in a complex, may bond to spectators, and not if one of its ligands is their like. Any other bond to one counts as another species, and so as another step. Whether such a layer would form, or last at a process's temperature, isn't tested here.", "the_layer_alone_in_rev-vdW-DF2": {"copies_by_their_bonds": {"Cl to 2 Mo": 5, "Cl to 3 Mo": 3}}, "known_errors": ["Against 9 binding energies of H, O and small molecules on Ru, Rh and Ir, derived from measurements, the mean absolute error was 0.33 eV (29% of the mean size) in rev-vdW-DF2, 0.49 (43%) in r²SCAN+rVV10, 0.33 (29%) in optB88-vdW and 0.29 (25%) in RPBE. In rev-vdW-DF2, all of them were too strong. RPBE's error is mostly that of NH₃ and two alkanes, which it binds too weakly or not at all. In rev-vdW-DF2, 7 differences between them of over 0.2 eV (0.61 on average) were 25% off, and 100% had the right sign. So rev-vdW-DF2 missed our pass mark (0.2 eV and 25%, with differences under 50% off and 85% right in sign). Trends between faces are barely tested. No measured case had a halogen, a precursor or a large ligand, or was on Mo or a compound.", "That check is of clean faces. Among spectators only two values were checked, water's binding among O on Ru and CO's barrier to burning among O on Rh (with 0.44 of a layer, against the measured 0.5), and the mean absolute error was 0.18 eV (20% of the mean size) in rev-vdW-DF2, 0.33 (37%) in r²SCAN+rVV10, 0.18 (21%) in optB88-vdW and 0.27 (30%) in RPBE. These are too few for a pass.", "A lower arrangement may exist. A fragment that is no step's reactant has seldom had such a start.", "Of 161 random states and tops on covered faces, a search twice as long from another seed found one lower by over 0.1 eV for 29 (18%), by 1.12 eV at most, and only a higher one for 25. It found one for 1 of the 2 that had none.", "In 14 random cases with no spin in the narrower cells, VASP's r²SCAN+rVV10 gave the saddles' heights over their two ends within 0.008 eV of this program's on average (1.0% of their mean size), and 0.04 eV at worst."], "search": "The learned potential PET-MAD relaxed 68 starts, and then 32 changes to the lowest. Another learned potential relaxed the lowest again. DFT relaxed 4 of the proposed structures.", "reaction": "NH3(g) → NH3*", "its_energy_eV": {"covered": {"rev-vdW-DF2": -1.17, "r²SCAN+rVV10": -1.3, "optB88-vdW": -1.2, "RPBE": -0.63, "range": "0.67 eV, 62% of their mean size (0.13 eV without RPBE)", "signs": "agree"}, "clean": {"rev-vdW-DF2": -1.19, "r²SCAN+rVV10": -1.3, "optB88-vdW": -1.19, "RPBE": -0.76}}, "rise_from_the_clean_face_eV": {"rev-vdW-DF2": 0.02, "r²SCAN+rVV10": 0.0, "optB88-vdW": -0.01, "RPBE": 0.13, "range": "0.14 eV, of values near zero (0.03 eV without RPBE)", "signs": "too near zero to tell"}, "in_rev-vdW-DF2": {"bonded": "N to 1 Mo", "bonded_on_the_clean_face": "N to 1 Mo", "bonds_to_the_slab_Å": {"N1–Mo(s)": [2.29]}, "own_bonds_Å": {"N1–H2": 1.03, "N1–H3": 1.03, "N1–H4": 1.03}, "bader_charge_e": 0.09, "bader_charges_e": {"N1": -1.09, "H2": 0.39, "H3": 0.39, "H4": 0.4}, "work_function_eV": {"the_layer_alone": 5.08, "with_it": 4.86}, "wavenumbers_cm-1": "111 156 189 339 606 612 1207 1574 1587 3276 3360 3397", "to_the_nearest_spectators_Å": ["H4–Cl(l) 2.37", "H3–Cl(l) 2.49", "H2–Cl(l) 2.59"], "structure_Å": "N1 0.00 0.00 1.37; H2 0.72 -0.63 1.75; H3 -0.01 0.85 1.94; H4 -0.91 -0.46 1.48; Mo(s) 0.38 0.47 -0.84; Cl(l) -3.15 -1.16 1.84; Cl(l) 0.01 3.34 1.96; Cl(l) 3.25 -1.08 1.52"}, "run_times": ["a search for a fragment's layers with the learned potential PET-MAD (84 atoms): 1,745 s on 16 vCPUs (AMD EPYC).", "anneals by molecular dynamics, and relaxations with a learned potential, and not DFT (74 atoms): 164 s on one shared H100.", "relaxations with a learned potential, and not DFT, 2 runs (74 to 78 atoms): 1 to 2 s each on one shared H100.", "rev-vdW-DF2 relaxation of a slab in our DFT code, 8 runs (74 to 78 atoms): 88 to 378 s each on 16 vCPUs (AMD EPYC, Intel Xeon).", "rev-vdW-DF2 single point on a slab in our DFT code, with a search for lower electronic states, 3 runs (74 to 78 atoms): 23 to 640 s each on 16 vCPUs (AMD EPYC, Intel Xeon).", "a search for a fragment's poses with the learned potential PET-MAD (70 atoms): 137 s on 16 vCPUs (AMD EPYC).", "a search for a fragment's poses among spectators with the learned potential PET-MAD (78 atoms): 200 s on 16 vCPUs (Intel Xeon).", "r²SCAN+rVV10 single point on a slab in our DFT code, with a search for lower electronic states, 2 runs (74 to 78 atoms): 201 to 399 s each on 16 vCPUs (AMD EPYC, Intel Xeon).", "optB88-vdW single point on a slab in our DFT code, with a search for lower electronic states, 2 runs (74 to 78 atoms): 78 to 171 s each on 16 vCPUs (AMD EPYC, Intel Xeon).", "RPBE single point on a slab in our DFT code, with a search for lower electronic states, 2 runs (74 to 78 atoms): 65 to 187 s each on 16 vCPUs (AMD EPYC, Intel Xeon).", "rev-vdW-DF2 force constants of an adsorbate by finite differences in our DFT code (78 atoms): 976 s on 16 vCPUs (Intel Xeon)."]}